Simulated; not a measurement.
{"formula": "RbHB2P2O9", "space_group": "P2_1/c", "property": "refractive index and optical absorption", "method": {"name": "r²SCAN by independent particles, moved to HSE06's gap, without excitons, local fields, phonons or spin–orbit coupling", "program": "dft", "known_error": "In our tests on 54 crystals with direct gaps over 1.2 eV, it missed the refractive index measured below the gap by 3% on average, while Abbe numbers were about a quarter too high, and absorption near the edge was often only half the measured."}, "notes": ["The onsets share the error of HSE06's gap. In our tests on 19 crystals other than halides to which it gave over 6 eV, HSE06 missed the measured gap, mostly an edge of absorption, by 0.65 eV on average, and was usually too narrow.", "The remaining notes are on the crystal's structure and ground state.", "The gap in r²SCAN is typically 20 to 30% too narrow, by our tests."], "values": {"refractive_index_at_long_wavelengths": 1.54, "electronic_permittivity": 2.38, "refractive_index_at_589_nm": 1.55, "refractive_index_at_589_nm_by_polarisation": {"at 33° from c": 1.54, "at 40° from a": 1.55, "along b": 1.56}, "birefringence_at_long_wavelengths": 0.019, "birefringence_at_589_nm": 0.02, "abbe_number": 96, "onset_of_direct_absorption_at_1_per_μm_eV": 8.86, "onset_above_band_gap_eV": 1.08, "onset_of_direct_absorption_at_10_per_μm_eV": 9.8, "direct_absorption_at_589_nm_per_μm": 0, "efficiency_of_an_ideal_solar_cell_0.5_μm_thick_by_direct_absorption_percent": 0.0}, "structure": {"cell": {"a": 6.767, "b": 12.22, "c": 8.82, "beta": 97.46}, "sites": [["Rb", "4e", 0.2329, 0.1184, 0.1871], ["H", "4e", 0.2764, 0.5235, 0.4129], ["B", "4e", 0.1146, 0.6353, 0.9669], ["B", "4e", 0.4335, 0.6355, 0.8601], ["P", "4e", 0.2081, 0.036, 0.6797], ["P", "4e", 0.3753, 0.7103, 0.5578], ["O", "4e", 0.0971, 0.1358, 0.6046], ["O", "4e", 0.1189, 0.5721, 0.1151], ["O", "4e", 0.1568, 0.7501, 0.5131], ["O", "4e", 0.1837, 0.0358, 0.8514], ["O", "4e", 0.2422, 0.5915, 0.8683], ["O", "4e", 0.4024, 0.5987, 0.4953], ["O", "4e", 0.4282, 0.0432, 0.6567], ["O", "4e", 0.4393, 0.7155, 0.7321], ["O", "4e", 0.4893, 0.2001, 0.5018]], "relaxed_in": "r²SCAN", "starting_structure": "a calculated one from the Materials Project"}, "ground_state": {"method": "r²SCAN", "program": "dft", "energy_above_hull_meV_per_atom": 0, "magnetic_order": "none"}, "notes_on_the_results": {"notes": ["Every transition is moved up by 1.15 eV, which makes the least direct gap 7.78 eV, as in HSE06. That is also its band gap.", "The transition across r²SCAN's least direct gap, at Γ, is weak: its Kane energy 2|p|²/m is 0.18 eV, as a mean over polarisations. That is summed over the 2 transitions within about 0.03 eV of the lowest. The first transition at that point whose mean Kane energy is 1 eV or more lies 1.78 eV higher.", "Direct absorption that is under 1 per μm, but can still matter in a thick piece, begins at the least direct gap of 7.78 eV.", "Some polarisation reaches 1 per μm at 8.56 eV, and at 9.05 eV all of them do, a spread of 0.49 eV. The first polarisation lies at 39° from c and the last at 35° from a, 87° apart.", "Up to 15 eV, the mean ε₂, smoothed by 0.1 eV, has a peak of 2.8 at 12.4 eV."]}, "run_times": {"this_property": ["HSE06 single point with band energies (60 atoms, 8 k-points, bands at 4 k-points): 31 s on 32 vCPUs (AMD EPYC).", "r²SCAN single point with independent-particle optics (60 atoms, 24 k-points, 344 bands, k·p interpolation between the k-points): 62 s on 16 vCPUs (AMD EPYC).", "r²SCAN single point with independent-particle optics (60 atoms, 24 k-points, 1 k-point for the optics, 123 empty bands): 29 s on 16 vCPUs (AMD EPYC).", "Together these used 41 vCPU-minutes."]}}